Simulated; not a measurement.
{"formula": "PtIn4", "space_group": "P4/mmm", "property": "relaxed structure and formation energy", "method": {"name": "r²SCAN", "program": "dft", "known_error": "On alloys and other crystals with few anions or none in our tests, it missed measured formation enthalpies by 0.05 eV per atom and volumes by 1.5% on average. Its competing phases and elements may have used any of our builds. Put on one zero, their energies agreed within 0.13 meV per atom in nine of ten, but about one magnetic run in fifty ended in another state."}, "notes": ["The hull is built from a list of measured and predicted phases of these elements, in the same method. Most of those were relaxed by a learned potential and then loosely by DFT, which in a few left the potential's cell as it was.", "In our tests the cohesive energies of 22 transition metals missed by 0.4 eV per atom on average, and a compound carries its elements' errors in proportion.", "The states at the Fermi level are averaged over about 0.1 eV.", "The formation energy is relative to fcc Pt and tetragonal In."], "values": {"formation_energy_eV_per_atom": -0.328, "energy_above_hull_meV_per_atom": 44, "cohesive_energy_eV_per_atom": 3.38, "band_gap_eV": 0.0, "states_at_fermi_level_per_eV_per_atom": 0.43, "unenhanced_sommerfeld_coefficient_mJ_per_K2_per_mol_of_atoms": 1.0, "density_g_per_cm3": 8.76, "volume_Å3_per_atom": 24.82, "magnetic_order": "none", "formation_energy_with_spin_orbit_eV_per_atom": -0.321, "band_gap_with_spin_orbit_eV": 0.0, "states_at_fermi_level_with_spin_orbit_per_eV_per_atom": 0.43, "dimensions_of_bonding": 3, "is_polar": false, "nearest_neighbours_Å": {"Pt–In": 2.76}, "neighbours": {"Pt": "8 In at 2.76 Å [cube]", "In": "2 Pt at 2.76 Å and 6 In (1 at 2.88, 1 at 3.17 and 4 at 3.20 Å)"}, "lowest_mixture_of_other_formulas": [{"formula": "PtIn2", "space_group": "Fm-3m", "share_of_atoms": 0.6, "formation_energy_eV_per_atom": -0.608, "structure_is_from": "the Materials Project"}, {"formula": "In", "space_group": "Cmce", "share_of_atoms": 0.4, "formation_energy_eV_per_atom": -0.019, "lies_below_the_elements_reference": true, "structure_is_by_analogy": true}], "energy_above_that_mixture_meV_per_atom": 44}, "structure": {"cell": {"a": 4.527, "c": 6.056}, "sites": [["Pt", "1a", 0, 0, 0], ["In", "4i", 0, 0.5, 0.2618]], "relaxed_in": "r²SCAN", "before_relaxation": {"source": "a calculated one, made by putting other elements into a structure from the Materials Project or the Crystallography Open Database and relaxing it with the learned potential PET-OMat", "space_group": "P4/nbm", "origin_choice": 2, "cell": {"a": 6.435, "c": 5.987}, "sites": [["Pt", "2a", 0.25, 0.25, 0], ["In", "8m", 0.0624, 0.9376, 0.2621]]}}, "notes_on_the_results": {"notes": ["DFT reaches this structure both by itself and after a learned potential has taken the relaxation's first steps. No distortion of lower symmetry was looked for, except any that an order of spins or orbitals brings, so the crystal may be unstable against one.", "The values with spin–orbit coupling rest on a further run, with no atom moved. All the others leave it out. The coupling's change in the states at the Fermi level is only rough, above all near a band's edge, since its tetrahedra aren't corrected for the bands' curvature.", "The crystal's relaxation began in space group P4/nbm with 10 atoms in the primitive cell, and ended within 0.03 Å of the higher symmetry of space group P4/mmm.", "Another structure of this formula, one from our own calculations in space group R-3m, lies 44 meV per atom below the crystal. That structure has a formation energy of −0.373 eV per atom and 24.7 Å³ per atom, and is listed with 5 atoms in its primitive cell. On its own mesh of k-points, that structure's gap is zero in r²SCAN.", "No moments survive from a start with parallel spins."]}, "run_times": {"relaxation_and_ground_state": ["The learned potential PET-MAD, first guess at the structure, which DFT may not use (10 atoms): 10 s on 4 vCPUs (Intel Xeon).", "r²SCAN single point, 8 runs: from 7 s (5 atoms, 72 k-points, spin-polarised) to 16 s (10 atoms, 128 k-points, spin-polarised, light settings) on 4 vCPUs (AMD EPYC), summing to 77 s.", "r²SCAN relaxation, 3 runs (5 steps): from 12 s (5 atoms, 294 k-points) to 25 s (10 atoms, 150 k-points) on 4 vCPUs (AMD EPYC), summing to 51 s.", "r²SCAN relaxation, 4 runs (10 atoms): from 9 s (150 k-points, 5 steps) to 15 s (160 k-points, 9 steps) on 16 vCPUs (AMD EPYC), summing to 43 s.", "r²SCAN single point with band energies (5 atoms, 360 k-points, bands at 165 k-points): 13 s on 4 vCPUs (AMD EPYC).", "r²SCAN single point with density of states (5 atoms, 245 k-points, 1,960-point k-mesh for the density of states): 13 s on 4 vCPUs (AMD EPYC).", "r²SCAN+SOC single point with density of states (5 atoms, 245 k-points, 1,960-point k-mesh for the density of states): 14 s on 16 vCPUs (AMD EPYC).", "Together these used 26 vCPU-minutes."]}}